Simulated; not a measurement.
{"formula": "DyMo6Se8", "space_group": "R-3", "property": "plasma frequency and Fermi velocity", "method": {"name": "r²SCAN", "program": "Our DFT code and BoltzTraP2 26.3.1", "known_error": "In our tests on 28 metals, its plasma frequencies missed the measured ones by 13% in the median and were mostly too high, most of all in the magnets Fe and FeSn, at 1.7 and 2.6 times the measured."}, "notes": ["BoltzTraP2 interpolated the bands from 342 irreducible k-points. The sums over the Fermi surface are at 300 K, without spin–orbit coupling. The plasma frequency is Drude's, unscreened. All electrons are taken to have one mean free path λ, which isn't calculated. Correlations that make electrons heavier are left out.", "The remaining notes are on the crystal's structure and ground state.", "Dy is calculated as trivalent, with its 4f electrons held in the core, so their moment and levels are left out. Its PAW file is pslibrary's, regenerated with an added f projector that was set by agreement with VASP."], "structure": {"cell": {"a": 9.503, "c": 11.818}, "sites": [["Dy", "3a", 0, 0, 0], ["Mo", "18f", 0.0175, 0.1695, 0.4063], ["Se", "6c", 0, 0, 0.2369], ["Se", "18f", 0.0057, 0.6267, 0.7485]], "relaxed_in": "r²SCAN", "starting_structure": "a calculated one from the Materials Project"}, "values": {"plasma_frequency_eV": 1.24, "rms_fermi_velocity_1e5_m_per_s": 1.52, "resistivity_times_mean_free_path_1e-16_ohm_m2": 51.6, "lowest_plasma_frequency_eV": 0.86, "highest_plasma_frequency_eV": 1.77, "resistivity_times_mean_free_path_along_best_axis_1e-16_ohm_m2": 25.7, "resistivity_times_mean_free_path_along_worst_axis_1e-16_ohm_m2": 104}, "ground_state": {"method": "r²SCAN", "program": "our DFT code", "energy_above_hull_meV_per_atom": 14, "magnetic_order_without_4f_moments": "none"}, "notes_on_the_results": {"notes": ["The plasma frequency is 0.86 eV in the ab plane and 1.77 along c, with a root mean square of 1.24. On their own k-mesh, these sums have 0.53 states per eV and atom at the Fermi level.", "The resistivity times λ is 104 × 10⁻¹⁶ Ω m² in the ab plane and 25.7 along c, with a harmonic mean of 51.6.", "The remaining notes are on the crystal's structure and ground state.", "The ground state's Fermi level lies about 0.2 eV below a gap of about 1.0 eV, with 1 hole between them for every 15 atoms."]}, "run_times": {"this_property": ["Our DFT code, r²SCAN single point with band energies, 5 runs (15 atoms, 128 k-points): from 12 s (bands at 46 k-points) to 33 s (bands at 320 k-points) on 16 vCPUs (AMD EPYC), summing to 1.9 min.", "BoltzTraP2, band interpolation and Boltzmann transport, 3 runs (15 atoms, 2 bands): from 2 s (46 irreducible k-points) to 2 s (342 irreducible k-points) on 4 vCPUs (Intel Xeon), summing to 6 s.", "Together these used 32 vCPU-minutes."]}}